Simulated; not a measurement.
{"property": "XPS core-level shifts at a defect", "host": "wurtzite GaN", "formula": "GaN", "space_group": "P6_3mc", "defect": "Ti on a site of Ga", "symbol": "Ti_Ga(+1)", "charge": 1, "series": ["Core-level shifts of the host's atoms around a guest on a site of Ga in wurtzite GaN"], "method": "Every value is calculated by DFT, and not measured, in the plane-wave PAW program VASP 6.6.1. The cell has 156 sites, on a lattice from r²SCAN in our DFT code, with one mean-value k-point, a cutoff of 410 eV, a finer grid for the density than usual and the PAW files Ga_d_GW, N and Ti_sv. The start is the lowest state of this charge in an earlier search of many sites, shapes and spins, in r²SCAN and HSE06. Its relaxation is in the meta-GGA r²SCAN, as a closed shell. That state's bonds, charges and core levels are used to choose at most three atoms, within 5.5 Å of the defect. On that structure, r²SCAN, the screened hybrid HSE06 and the GGA PBEsol give each one's binding energy as the difference of two total energies (ΔSCF), without and with a whole core hole. Its electron leaves the cell, the valence electrons relax, and the atoms and the other core electrons are held. The hole has no spin, and there is no spin–orbit coupling. Such an energy holds a constant of the PAW file, so only its shift is given, from a reference in the same supercell. Our own code aligns each cell with the perfect one by its far atoms' core levels, and takes out the potential of a charged defect's images, as Kumagai and Oba's point charges (Phys. Rev. B 89, 195205) in the crystal's calculated static permittivity. Bader charges are from critic2, with the smooth valence density summed in the whole density's basins, so they can differ from all-electron ones. The warm-ups start from neutral atoms' density, which in a charged cell draws a harmless warning from VASP's mixer (BRMIX).", "definitions": "A positive shift is to a higher binding energy. It's that between two peaks of one sample, with one Fermi level, in the limit of few defects. A defect that moves the Fermi level also moves all the peaks together, which isn't counted. A charged defect's own potential is counted, with no screening by free carriers or by a nearby defect of the other sign. The initial-state part is from the Kohn–Sham core level in the ground state, and the screening part is the rest, which is negative where the electrons screen the hole better than at the reference. The final state is the one that an SCF with a closed shell reached, and there are no satellites, widths or intensities. Few atoms lie beside a dilute defect, so a shift doesn't show that its peak could be seen. A small v is a vacancy.", "lab_check": "This method missed its lab check, whose mark was a mean miss of 25%. On 36 shifts of a host's atom with one or two known bonds changed, r²SCAN's mean miss was 0.63 eV, or 56% of the measured shifts' mean size (59% in HSE06 and 52% in PBEsol). Of the 34 that were measured at 0.3 eV or more, it gave 33 the right sign and 1 almost no shift, but it gave the smaller shift of Si–H in silicon the wrong sign. All are lines of O, C, Si, Ge or As, so no metal's line was checked, and none was measured at a lone defect in a bulk crystal. They are of the same bond at a surface, at an interface or in a film, where its strain, screening and charge differ. Our shift was too large in 13 of the 14 where our defect was charged (mostly O–H), and too small in 15 of the 22 where it was neutral. On 6 shifts between two forms of a guest, mostly in heavily doped or implanted samples, r²SCAN's mean miss was 2.55 eV (89%), with every sign right. Most of that miss is from two shifts in SiO₂ between forms of opposite charge, which it made about 2.5 times too large.", "known_error": "In our tests in r²SCAN, a cell about twice as large moved 35 shifts at 16 charged defects by a mean 0.02 eV (1.5% of their mean size) and at most 0.08, and 12 shifts at 6 neutral ones by a mean 0.04 eV (6%) and at most 0.15, at a deep defect in silicon. A cutoff of 600 eV with harder PAW files for the light elements moved 20 shifts by a mean 0.01 eV (0.7%). Like atoms' core levels in the perfect cells differ by up to 0.04 eV, and mostly by under 0.01, so a shift of under 0.1 eV means little. Searching 47 defects again, with three times the random moves, found a state that was over 0.1 eV lower at 5 of their 154 stable charges (3%), all in oxides.", "notes": ["Ti's own line isn't given, as this defect is the reference for Ti's other forms in this crystal."], "lines": [{"line": "N 1s", "atom": "N5", "which": "the N whose bonds the defect changes most, or one of several such, which is on or near a site of its own, 1.9 Å from the nearest part of the defect", "neighbours_in_r²SCAN": "1 Ti at 1.93 Å and 3 Ga at 1.99 Å", "Bader_charge_in_r²SCAN_e": -1.6, "against": "the line of N in the perfect crystal", "shift_eV": {"r²SCAN": 0.5, "HSE06": 0.54, "PBEsol": 0.47}, "agreement_between_methods": "The three methods agree on the sign. They span 0.07 eV, or 14% of their mean size.", "parts_in_r²SCAN_eV": {"initial_state": 0.6, "screening": -0.1}, "alignment_and_images_included_in_r²SCAN_eV": 0.35, "reference_sites_in_r²SCAN": [{"neighbours": "4 Ga at 1.95 Å", "Bader_charge_e": -1.61}]}, {"line": "Ga 2p", "atom": "Ga11", "which": "of the Ga at and around the defect, the one with the largest initial-state shift, which is on or near a site of its own, 3.2 Å from the nearest part of the defect", "neighbours_in_r²SCAN": "4 N at 1.94 to 1.99 Å", "Bader_charge_in_r²SCAN_e": 1.62, "against": "the line of Ga in the perfect crystal", "shift_eV": {"r²SCAN": 0.47, "HSE06": 0.49, "PBEsol": 0.46}, "agreement_between_methods": "The three methods agree on the sign. They span 0.03 eV, or 6% of their mean size.", "parts_in_r²SCAN_eV": {"initial_state": 0.5, "screening": -0.03}, "alignment_and_images_included_in_r²SCAN_eV": 0.34, "reference_sites_in_r²SCAN": [{"neighbours": "4 N at 1.95 Å", "Bader_charge_e": 1.61}]}], "structure_in_r²SCAN": {"shape": "One Ti lies on a 4-fold site of Ga, with 4 N at 1.93 Å.", "largest_force_eV_per_Å": 0.03, "triplet_above_the_closed_shell_at_this_structure_and_k_point_eV": 3.14, "nearest_and_most_shifted_atoms": {"columns": "atom, x, y and z (Å from the defect's middle), Bader charge (e), and initial-state shift (eV; Ga 2p and N 1s) from its own site in the perfect crystal, or for one of the defect's own atoms from its reference", "rows": ["Ti1 0.000 0.000 0.000 +2.02 –", "N2 1.583 -0.914 -0.611 -1.60 +0.56", "N3 -0.001 1.828 -0.611 -1.60 +0.56", "N4 -1.584 -0.913 -0.611 -1.60 +0.55", "N5 -0.001 0.000 1.930 -1.60 +0.60", "Ga6 1.600 -0.924 -2.600 +1.62 +0.48", "Ga7 -0.001 1.849 -2.601 +1.62 +0.48", "Ga8 -1.602 -0.924 -2.602 +1.62 +0.48", "N9 0.000 0.000 -3.201 -1.62 +0.44", "Ga10 3.213 0.012 0.027 +1.62 +0.49", "Ga11 1.613 -0.931 2.618 +1.62 +0.50", "Ga12 -3.213 0.012 0.028 +1.62 +0.48", "Ga13 -1.597 -2.788 0.027 +1.62 +0.49", "Ga14 1.617 2.777 0.029 +1.62 +0.49", "Ga15 1.597 -2.789 0.028 +1.62 +0.49", "Ga16 -1.617 2.778 0.029 +1.62 +0.49", "Ga17 0.000 1.864 2.619 +1.62 +0.50", "Ga18 -1.616 -0.932 2.618 +1.61 +0.50"]}, "primitive_cell_Å": ["3.1839 0.0000 0.0000", "-1.5920 2.7574 0.0000", "0.0000 0.0000 5.1846"], "supercell_matrix": [[3, -1, 1], [-2, -3, 2], [1, -2, -2]], "nearest_image_Å": 12.6}, "run_times": ["r²SCAN relaxation in VASP, with core levels and a triplet's single point (156 atoms): 1,325 s on 16 vCPUs (AMD EPYC).", "r²SCAN relaxation of the perfect cell in VASP, with core levels (156 atoms): 701 s on 16 vCPUs (AMD EPYC).", "r²SCAN single point in VASP, and its Bader charges in critic2, 2 runs (156 atoms): 605 to 841 s each on 16 vCPUs (AMD EPYC).", "r²SCAN single points without a core hole and with each, in VASP, from a semilocal warm-up, 3 runs (156 atoms): 970 to 1,100 s each on 16 vCPUs (AMD EPYC).", "HSE06 single point without a core hole, in VASP, from a semilocal warm-up, 2 runs (156 atoms): 2,067 to 3,015 s each on 16 vCPUs (AMD EPYC).", "HSE06 single point with a core hole, in VASP, from a semilocal warm-up, 4 runs (156 atoms): 1,786 to 2,438 s each on 16 vCPUs (AMD EPYC, Intel Xeon).", "PBEsol single points without a core hole and with each, in VASP, from a semilocal warm-up, 3 runs (156 atoms): 486 to 920 s each on 16 vCPUs (AMD EPYC).", "PBEsol single point without a core hole, in VASP, from a semilocal warm-up (156 atoms): 181 s on 16 vCPUs (Intel Xeon)."]}